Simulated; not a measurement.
{"formula": "V5Ni7", "space_group": "C2/m", "property": "relaxed structure and formation energy", "method": {"name": "r²SCAN", "program": "dft", "known_error": "On magnetic metals in our tests, it missed measured formation enthalpies by 0.08 eV per atom and volumes by 2% on average. Its competing phases and elements may have used any of our builds. Put on one zero, their energies agreed within 0.13 meV per atom in nine of ten, but about one magnetic run in fifty ended in another state."}, "notes": ["A learned potential took the relaxation's first steps, and DFT finished it. No distortion of lower symmetry was looked for, except any that an order of spins or orbitals brings, so the crystal may be unstable against one.", "The hull is built from a list of measured and predicted phases of these elements, in the same method. Most of those were relaxed by a learned potential and then loosely by DFT, which in a few left the potential's cell as it was.", "In our tests the cohesive energies of 22 transition metals missed by 0.4 eV per atom on average, and a compound carries its elements' errors in proportion.", "The states at the Fermi level are averaged over about 0.1 eV.", "A label such as V1 counts that element's sites, in the structure's order.", "The formation energy is relative to bcc V and ferromagnetic fcc Ni.", "Our list of phases has no other structure of this formula, so none was compared.", "r²SCAN can give a metal moments that are too large, or that the real one lacks, and can choose the wrong order."], "values": {"formation_energy_eV_per_atom": -0.179, "energy_above_hull_meV_per_atom": 36, "cohesive_energy_eV_per_atom": 4.84, "band_gap_eV": 0.0, "states_at_fermi_level_per_eV_per_atom": 0.79, "unenhanced_sommerfeld_coefficient_mJ_per_K2_per_mol_of_atoms": 1.86, "density_g_per_cm3": 8.07, "volume_Å3_per_atom": 11.42, "magnetic_order": "antiferromagnetic", "kind_of_order_is_decided_in_this_method": true, "net_moment_μB_per_formula_unit": 0.0, "dimensions_of_bonding": 3, "is_polar": false, "nearest_neighbours_Å": {"V–V": 2.45, "V–Ni": 2.46}, "neighbours": {"V1": "10 Ni (4 at 2.49, 2 at 2.53 and 4 at 2.54 Å) and 2 V at 2.59 Å [cuboctahedron]", "V2": "9 Ni at 2.46 to 2.61 Å and 3 V (2 at 2.57 and 1 at 2.59 Å) [cuboctahedron]", "V3": "4 V (2 at 2.45 and 2 at 2.57 Å) and 8 Ni at 2.51 to 2.60 Å [cuboctahedron]", "Ni1": "8 V (4 at 2.51, 2 at 2.54 and 2 at 2.55 Å) and 4 Ni at 2.52 Å [cuboctahedron]", "Ni2": "7 V at 2.48 to 2.61 Å and 5 Ni (2 at 2.50, 2 at 2.52 and 1 at 2.54 Å) [cuboctahedron]", "Ni3": "5 V (2 at 2.46, 1 at 2.53 and 2 at 2.54 Å) and 7 Ni at 2.51 to 2.61 Å [cuboctahedron]", "Ni4": "6 V at 2.49 to 2.60 Å and 6 Ni (2 at 2.50, 3 at 2.53 and 1 at 2.61 Å) [cuboctahedron]"}, "lowest_mixture_of_other_formulas": [{"formula": "VNi2", "space_group": "Immm", "share_of_atoms": 0.688, "formation_energy_eV_per_atom": -0.226, "structure_is_from": "the Materials Project"}, {"formula": "V3Ni2", "space_group": "P2/m", "share_of_atoms": 0.312, "formation_energy_eV_per_atom": -0.192, "structure_is_from": "the Materials Project"}], "energy_above_that_mixture_meV_per_atom": 36}, "structure": {"cell": {"a": 8.117, "b": 3.486, "c": 10.269, "beta": 109.42}, "sites": [["V", "2a", 0, 0, 0], ["V", "4i", 0.0114, 0, 0.7514], ["V", "4i", 0.3318, 0, 0.5786], ["Ni", "2c", 0, 0, 0.5], ["Ni", "4i", 0.3299, 0, 0.332], ["Ni", "4i", 0.331, 0, 0.085], ["Ni", "4i", 0.3382, 0, 0.8332]], "relaxed_in": "r²SCAN", "before_relaxation": {"source": "a calculated one from the Alexandria database", "space_group": "C2/m", "cell": {"a": 8.188, "b": 3.544, "c": 10.287, "beta": 109.39}, "sites": [["V", "2a", 0, 0, 0], ["V", "4i", 0.0097, 0, 0.752], ["V", "4i", 0.3313, 0, 0.5786], ["Ni", "2c", 0, 0, 0.5], ["Ni", "4i", 0.3306, 0, 0.332], ["Ni", "4i", 0.3317, 0, 0.084], ["Ni", "4i", 0.3367, 0, 0.834]]}}, "notes_on_the_results": {"notes": ["The relaxed crystal is itself among the listed phases, one from Alexandria."]}, "run_times": {"relaxation_and_ground_state": ["The learned potential PET-OMat, first guess at the structure, which DFT may not use (12 atoms): 10 s on 4 vCPUs (AMD EPYC).", "r²SCAN single point, 2 runs (12 atoms): 15 s (240 k-points, light settings) and 25 s (100 k-points, spin-polarised) on 4 vCPUs (AMD EPYC).", "r²SCAN single point, 15 runs (spin-polarised): from 11 s (12 atoms, 288 k-points, light settings) to 2.8 min (48 atoms, 100 k-points, light settings) on 16 vCPUs (AMD EPYC), summing to 12 min.", "r²SCAN relaxation, 2 runs (spin-polarised): 24 s (12 atoms, 288 k-points, 6 steps) and 2.2 min (24 atoms, 140 k-points, 5 steps) on 16 vCPUs (AMD EPYC).", "r²SCAN single point with band energies, 2 runs (24 atoms, 400 k-points, bands at 209 k-points, spin-polarised): 3.4 to 3.8 min each on 16 vCPUs (AMD EPYC).", "Together these used 5.9 vCPU-hours."]}}